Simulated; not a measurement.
{"formula": "Co3Si", "space_group": "P6_3/mmc", "property": "magnetic ground state among collinear orders", "method": {"name": "r²SCAN", "program": "dft", "known_error": "On metals of V to Ni other than oxides and halides in our tests, it told rightly whether a magnet has a net moment or is an antiferromagnet in 82 of 96, made strong magnets' net moments 14% too large on average, and gave moments to 13 of 22 that have no magnetic order."}, "notes": ["The moments are spins alone, and a site's is that within a sphere whose radius is about 0.4 of its atom's shortest bond.", "Moments that are too large can reverse the polarisation's sign, as they do in iron.", "A real form can lie above another if it is made at high pressure or temperature. DFT can also misrank two forms, as r²SCAN puts rutile above anatase, and hcp Co above bcc.", "r²SCAN puts the magnetic metals Cr, Fe and Co too low in energy beside many of their compounds, so one that has been made can seem unstable, most of all where that element is among its competing phases.", "In our tests r²SCAN made most magnetic metals' net moments too large, a few by over half. A weak moment can be several times too large, and even a large one may not be real."], "caution": "Some of these results are doubtful; see the notes after them.", "values": {"magnetic_order": "ferromagnetic", "kind_of_order_is_decided_in_this_method": true, "net_moment_μB_per_formula_unit": 3.95, "magnetisation_T": 1.09, "site_moments_μB": {"Co": 1.43, "Si": -0.08}, "spin_polarisation_at_fermi_level_percent": -28, "list_of_orders": [{"order": "parallel spins", "energy_meV_per_magnetic_atom": 0}, {"order": "spins opposed in 2/3 of the Co–Co pairs at 2.42 Å and none at 2.49 Å", "energy_meV_per_magnetic_atom": 40}, {"order": "spins opposed in none of the Co–Co pairs at 2.42 Å and 4/9 at 2.49 Å", "energy_meV_per_magnetic_atom": 44}, {"order": "spins opposed in none of the Co–Co pairs at 2.42 Å and 1/3 at 2.49 Å", "energy_meV_per_magnetic_atom": 51}]}, "structure": {"cell": {"a": 4.91, "c": 4.058}, "sites": [["Co", "6h", 0.8311, 0.6622, 0.25], ["Si", "2c", "1/3", "2/3", 0.25]], "relaxed_in": "r²SCAN", "starting_structure": "a calculated one from the Materials Project"}, "ground_state": {"method": "r²SCAN", "program": "dft", "energy_above_hull_meV_per_atom": 96}, "notes_on_the_results": {"notes": ["By their coarse meshes of k-points, the list's energies can be several meV off.", "The polarisation is averaged over about 0.1 eV, and is negative since it favours the minority spin.", "The crystal lies 96 meV per atom above another structure of this formula, one built by analogy with a form of Fe₃Si, in space group Fm-3m.", "This is the lowest state found from 11 collinear starts. The list's distances and energies, per Co, are from rougher runs with fewer k-points, on the structure relaxed from parallel spins. With the two compared states relaxed and with the full k-points, the best other state lies 15.2 meV per Co higher. The list leaves out further states, from +87 up."]}}